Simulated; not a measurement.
{"material": "Si₀.₆₅₆₂₅Ge₀.₂₁₈₇₅Sn₀.₁₂₅/Si on Si₀.₅Ge₀.₅(001)", "family": "junctions of silicon, germanium and tin", "design": {"substrate": "Si0.5Ge0.5", "face": "001", "first": "Si0.65625Ge0.21875Sn0.125", "second": "Si"}, "junction": "Si₀.₆₅₆₂₅Ge₀.₂₁₈₇₅Sn₀.₁₂₅/Si on Si₀.₅Ge₀.₅(001)", "substrate": "Si0.5Ge0.5", "face": "001", "method": "VASP. Each layer is strained to the substrate's lattice and relaxed in r²SCAN+rVV10. Its band edges are HSE06's, plus the shift that spin–orbit coupling gives the valence edge in r²SCAN. A superlattice of the two, relaxed in r²SCAN, lines them up. An alloy's conduction edge is the centre of its lowest unfolded valley. Its valence edge comes from the centre of its cell's three top levels, split again by the standard three-band formula, with its parents' calculated splitting under this strain and the cell's own strength of spin–orbit coupling.", "check_against_measurements": {"summary": "Against 19 measured junctions on (001), the barrier for holes missed by 0.10 eV on average, which passed narrowly. Most were measured by only one laboratory each, 17 have pure silicon as one side, and only three differ in tin, by up to 10%. The four barriers for electrons all join silicon to alloys with at most 35% germanium, so those in germanium-rich or tin alloys are unchecked, as are junctions of germanium with its tin alloys, the (110) face and the gaps.", "properties": {"barrier for holes": {"bar": "met", "least_change_taken_as_resolved": "0.2 eV"}, "barrier for electrons": {"bar": "missed, with only four measured junctions against the six needed, though those were 0.05 eV off on average", "least_change_taken_as_resolved": "0.2 eV"}}}, "limits": "The atoms are at rest and the interfaces abrupt. Each layer is taken as coherent and uniform, whether or not it could be grown so. This method's gaps are mostly too small, by up to about 0.3 eV in cubic III–V compounds, 0.5 in cubic II–VI ones and 0.9 in ZnO, so it can close a narrow gap that is really open. Against the centre of the top levels in cells of 256 atoms, in r²SCAN without spin–orbit coupling, an alloy's valence edge was mostly within 0.04 eV, but up to 0.12 too low in alloys of very unlike anions, whose highest, partly localised level lay up to 0.18 above it. The small cell also mixes the valleys, so the conduction edge can lie 0.3 eV above the cell's lowest level, and is then uncertain by about 0.1.", "definition": "A barrier is the step in energy that a carrier meets in passing from the first layer into the second, as the mean of the superlattice's two interfaces. For electrons it is the second layer's conduction edge less the first's, and for holes the first layer's valence edge less the second's.", "barriers_eV": {"HSE06": {"electrons": -0.348, "holes": 0.334}, "HSE06 with spin–orbit coupling": {"electrons": -0.348, "holes": 0.408}}, "alignment_as_calculated": "of type II, with electrons in the second layer and holes in the first, whose edges lie 0.38 eV apart", "first_layer": {"material": "Si0.65625Ge0.21875Sn0.125", "cell": "one special quasirandom structure of 32 atoms", "unstrained_a_by_Vegards_law_A": 5.617, "mean_strain_in_plane_percent": -1.35, "strain_along_growth_axis_percent": 0.91, "mean_tensile_stress_in_plane_GPa": -1.9, "mean_bond_lengths_A": {"Ge–Ge": 2.446, "Ge–Sn": 2.565, "Si–Ge": 2.404, "Si–Si": 2.36, "Si–Sn": 2.53, "Sn–Sn": 2.695}, "band_gap_eV": {"HSE06": 0.809, "HSE06 with spin–orbit coupling": 0.732}, "HSE06_valleys_above_conduction_edge_eV": {"Δ": [0.01, 0.0, 0.1], "X": [0.07, 0.03, 0.15], "L": [0.6, 0.58, 0.6, 0.59], "Γ": [1.62]}, "splitting_of_top_two_valence_bands_from_its_parents_under_this_strain_eV": 0.088, "small_cells_own_highest_level_above_the_valence_edge_eV": 0.059, "structure_before_relaxing": {"cell_A": [[7.836, 0.0, 0.0], [0.0, 7.836, 0.0], [0.0, 0.0, 11.379]], "symbols": ["Sn", "Si", "Si", "Si", "Si", "Ge", "Si", "Ge", "Si", "Si", "Si", "Ge", "Si", "Si", "Ge", "Sn", "Sn", "Si", "Si", "Si", "Sn", "Ge", "Ge", "Si", "Ge", "Si", "Si", "Si", "Si", "Si", "Si", "Si"], "positions_A": [[0.0, 0.0, 0.711], [1.959, 0.0, 2.134], [1.959, 1.959, 3.556], [0.0, 1.959, 4.978], [0.0, 0.0, 6.401], [1.959, 0.0, 7.823], [1.959, 1.959, 9.245], [0.0, 1.959, 10.668], [0.0, 3.918, 0.711], [1.959, 3.918, 2.134], [1.959, 5.877, 3.556], [0.0, 5.877, 4.978], [0.0, 3.918, 6.401], [1.959, 3.918, 7.823], [1.959, 5.877, 9.245], [0.0, 5.877, 10.668], [3.918, 0.0, 0.711], [5.877, 0.0, 2.134], [5.877, 1.959, 3.556], [3.918, 1.959, 4.978], [3.918, 0.0, 6.401], [5.877, 0.0, 7.823], [5.877, 1.959, 9.245], [3.918, 1.959, 10.668], [3.918, 3.918, 0.711], [5.877, 3.918, 2.134], [5.877, 5.877, 3.556], [3.918, 5.877, 4.978], [3.918, 3.918, 6.401], [5.877, 3.918, 7.823], [5.877, 5.877, 9.245], [3.918, 5.877, 10.668]]}, "structure_after_relaxing": {"cell_A": [[7.836, 0.0, 0.0], [0.0, 7.836, 0.0], [0.0, 0.0, 11.336]], "symbols": ["Sn", "Si", "Si", "Si", "Si", "Ge", "Si", "Ge", "Si", "Si", "Si", "Ge", "Si", "Si", "Ge", "Sn", "Sn", "Si", "Si", "Si", "Sn", "Ge", "Ge", "Si", "Ge", "Si", "Si", "Si", "Si", "Si", "Si", "Si"], "positions_A": [[0.003, 0.089, 0.853], [2.002, 0.007, 2.373], [1.958, 2.015, 3.601], [-0.004, 1.982, 4.984], [-0.001, 0.025, 6.359], [1.873, 0.054, 7.834], [1.968, 2.045, 9.181], [0.031, 2.099, 10.594], [0.003, 3.837, 0.845], [1.942, 3.9, 2.147], [1.966, 5.812, 3.563], [0.005, 5.852, 4.985], [-0.001, 3.891, 6.382], [1.976, 3.878, 7.69], [2.045, 5.807, 9.092], [-0.028, 5.757, 10.59], [3.919, -0.003, 0.703], [5.838, 0.013, 2.371], [5.878, 2.014, 3.601], [3.921, 2.11, 4.874], [3.916, 0.013, 6.276], [5.959, -0.003, 7.831], [5.869, 2.041, 9.183], [3.892, 2.057, 10.54], [3.919, 3.914, 0.709], [5.897, 3.891, 2.147], [5.871, 5.812, 3.562], [3.915, 5.722, 4.876], [3.916, 3.9, 6.338], [5.857, 3.923, 7.687], [5.787, 5.804, 9.087], [3.943, 5.776, 10.523]]}}, "second_layer": {"material": "Si", "cell": "four atoms", "unstrained_a_by_Vegards_law_A": 5.432, "mean_strain_in_plane_percent": 2.01, "strain_along_growth_axis_percent": -1.54, "mean_tensile_stress_in_plane_GPa": 3.5, "mean_bond_lengths_A": {"Si–Si": 2.372}, "band_gap_eV": {"HSE06": 0.794, "HSE06 with spin–orbit coupling": 0.793}, "HSE06_valleys_above_conduction_edge_eV": {"Δ": [0.33, 0.33, -0.0], "X": [0.47, 0.47, 0.18], "L": [1.13, 1.13, 1.13, 1.13], "Γ": [2.26]}, "r2SCAN_splitting_of_top_two_valence_bands_eV": 0.239, "structure_before_relaxing": {"cell_A": [[3.918, 0.0, 0.0], [0.0, 3.918, 0.0], [0.0, 0.0, 5.332]], "symbols": ["Si", "Si", "Si", "Si"], "positions_A": [[0.0, 0.0, 0.666], [1.959, 0.0, 1.999], [1.959, 1.959, 3.332], [0.0, 1.959, 4.665]]}, "structure_after_relaxing": {"cell_A": [[3.918, 0.0, 0.0], [0.0, 3.918, 0.0], [0.0, 0.0, 5.348]], "symbols": ["Si", "Si", "Si", "Si"], "positions_A": [[-0.0, 0.0, 0.669], [1.959, -0.0, 2.006], [1.959, 1.959, 3.343], [0.0, 1.959, 4.68]]}}, "superlattice_before_relaxing": {"cell_A": [[7.836, 0.0, 0.0], [0.0, 7.836, 0.0], [0.0, 0.0, 33.049]], "symbols": ["Sn", "Si", "Si", "Si", "Si", "Ge", "Si", "Ge", "Si", "Si", "Si", "Ge", "Si", "Si", "Ge", "Sn", "Sn", "Si", "Si", "Si", "Sn", "Ge", "Ge", "Si", "Ge", "Si", "Si", "Si", "Si", "Si", "Si", "Si", "Sn", "Si", "Si", "Si", "Si", "Si", "Si", "Ge", "Sn", "Si", "Si", "Si", "Ge", "Si", "Si", "Si", "Si", "Si", "Si", "Si", "Si", "Si", "Si", "Si", "Si", "Si", "Si", "Si", "Si", "Si", "Si", "Si", "Si", "Si", "Si", "Si", "Si", "Si", "Si", "Si", "Si", "Si", "Si", "Si", "Si", "Si", "Si", "Si", "Si", "Si", "Si", "Si", "Si", "Si", "Si", "Si", "Si", "Si", "Si", "Si", "Si", "Si", "Si", "Si"], "positions_A": [[0.003, 0.089, 0.853], [2.002, 0.007, 2.373], [1.958, 2.015, 3.601], [7.832, 1.982, 4.984], [7.835, 0.025, 6.359], [1.873, 0.054, 7.834], [1.968, 2.045, 9.181], [0.031, 2.099, 10.594], [0.003, 3.837, 0.845], [1.942, 3.9, 2.147], [1.966, 5.812, 3.563], [0.005, 5.852, 4.985], [7.835, 3.891, 6.382], [1.976, 3.878, 7.69], [2.045, 5.807, 9.092], [7.808, 5.757, 10.59], [3.919, 7.833, 0.703], [5.838, 0.013, 2.371], [5.878, 2.014, 3.601], [3.921, 2.11, 4.874], [3.916, 0.013, 6.276], [5.959, 7.833, 7.831], [5.869, 2.041, 9.183], [3.892, 2.057, 10.54], [3.919, 3.914, 0.709], [5.897, 3.891, 2.147], [5.871, 5.812, 3.562], [3.915, 5.722, 4.876], [3.916, 3.9, 6.338], [5.857, 3.923, 7.687], [5.787, 5.804, 9.087], [3.943, 5.776, 10.523], [0.003, 0.089, 12.189], [2.002, 0.007, 13.709], [1.958, 2.015, 14.937], [7.832, 1.982, 16.32], [0.003, 3.837, 12.182], [1.942, 3.9, 13.484], [1.966, 5.812, 14.899], [0.005, 5.852, 16.321], [3.919, 7.833, 12.039], [5.838, 0.013, 13.708], [5.878, 2.014, 14.937], [3.921, 2.11, 16.211], [3.919, 3.914, 12.046], [5.897, 3.891, 13.483], [5.871, 5.812, 14.899], [3.915, 5.722, 16.212], [0.0, 0.0, 17.673], [1.959, 0.0, 19.01], [1.959, 1.959, 20.347], [0.0, 1.959, 21.684], [0.0, 0.0, 23.021], [1.959, 0.0, 24.358], [1.959, 1.959, 25.695], [0.0, 1.959, 27.032], [0.0, 0.0, 28.37], [1.959, 0.0, 29.707], [1.959, 1.959, 31.044], [0.0, 1.959, 32.381], [0.0, 3.918, 17.673], [1.959, 3.918, 19.01], [1.959, 5.877, 20.347], [0.0, 5.877, 21.684], [0.0, 3.918, 23.021], [1.959, 3.918, 24.358], [1.959, 5.877, 25.695], [0.0, 5.877, 27.032], [0.0, 3.918, 28.37], [1.959, 3.918, 29.707], [1.959, 5.877, 31.044], [0.0, 5.877, 32.381], [3.918, 0.0, 17.673], [5.877, 0.0, 19.01], [5.877, 1.959, 20.347], [3.918, 1.959, 21.684], [3.918, 0.0, 23.021], [5.877, 0.0, 24.358], [5.877, 1.959, 25.695], [3.918, 1.959, 27.032], [3.918, 0.0, 28.37], [5.877, 0.0, 29.707], [5.877, 1.959, 31.044], [3.918, 1.959, 32.381], [3.918, 3.918, 17.673], [5.877, 3.918, 19.01], [5.877, 5.877, 20.347], [3.918, 5.877, 21.684], [3.918, 3.918, 23.021], [5.877, 3.918, 24.358], [5.877, 5.877, 25.695], [3.918, 5.877, 27.032], [3.918, 3.918, 28.37], [5.877, 3.918, 29.707], [5.877, 5.877, 31.044], [3.918, 5.877, 32.381]]}, "superlattice_after_relaxing": {"cell_A": [[7.836, 0.0, 0.0], [0.0, 7.836, 0.0], [0.0, 0.0, 33.049]], "symbols": ["Sn", "Si", "Si", "Si", "Si", "Ge", "Si", "Ge", "Si", "Si", "Si", "Ge", "Si", "Si", "Ge", "Sn", "Sn", "Si", "Si", "Si", "Sn", "Ge", "Ge", "Si", "Ge", "Si", "Si", "Si", "Si", "Si", "Si", "Si", "Sn", "Si", "Si", "Si", "Si", "Si", "Si", "Ge", "Sn", "Si", "Si", "Si", "Ge", "Si", "Si", "Si", "Si", "Si", "Si", "Si", "Si", "Si", "Si", "Si", "Si", "Si", "Si", "Si", "Si", "Si", "Si", "Si", "Si", "Si", "Si", "Si", "Si", "Si", "Si", "Si", "Si", "Si", "Si", "Si", "Si", "Si", "Si", "Si", "Si", "Si", "Si", "Si", "Si", "Si", "Si", "Si", "Si", "Si", "Si", "Si", "Si", "Si", "Si", "Si"], "positions_A": [[-0.001, -0.004, 0.807], [1.957, 0.003, 2.4], [1.918, 2.025, 3.603], [7.828, 1.989, 5.02], [7.834, 0.029, 6.387], [1.875, 0.059, 7.855], [1.965, 2.051, 9.205], [0.032, 2.116, 10.631], [-0.001, 3.922, 0.736], [1.898, 3.916, 2.148], [1.951, 5.812, 3.588], [0.006, 5.851, 5.024], [7.835, 3.892, 6.414], [1.98, 3.874, 7.707], [2.043, 5.803, 9.111], [7.806, 5.741, 10.625], [3.917, 7.841, 0.807], [5.877, -0.002, 2.401], [5.915, 2.025, 3.593], [3.921, 2.116, 4.842], [3.915, 0.026, 6.278], [5.956, 7.836, 7.852], [5.872, 2.047, 9.207], [3.892, 2.058, 10.554], [3.917, 3.913, 0.796], [5.936, 3.92, 2.149], [5.883, 5.811, 3.6], [3.91, 5.721, 4.891], [3.915, 3.89, 6.34], [5.852, 3.92, 7.703], [5.788, 5.799, 9.105], [3.944, 5.773, 10.536], [0.005, 0.092, 12.203], [2.01, 0.007, 13.711], [1.997, 1.992, 14.969], [7.84, 1.98, 16.281], [0.004, 3.836, 12.258], [1.982, 3.898, 13.535], [1.996, 5.834, 14.925], [-0.001, 5.848, 16.277], [3.921, 7.833, 12.042], [5.833, 0.02, 13.709], [5.843, 1.993, 14.978], [3.918, 1.986, 16.341], [3.92, 3.912, 12.057], [5.86, 3.886, 13.533], [5.844, 5.835, 14.913], [3.923, 5.844, 16.296], [0.001, 0.021, 17.624], [1.959, -0.003, 18.969], [1.963, 1.951, 20.324], [0.001, 1.953, 21.66], [0.001, 0.0, 23.001], [1.96, -0.001, 24.333], [1.96, 1.951, 25.676], [0.0, 1.948, 27.013], [-0.0, -0.001, 28.377], [1.959, -0.0, 29.727], [1.957, 1.996, 31.03], [-0.002, 2.063, 32.36], [0.001, 3.889, 17.668], [1.957, 3.916, 19.002], [1.954, 5.881, 20.323], [0.001, 5.88, 21.667], [0.001, 3.915, 23.0], [1.96, 3.917, 24.342], [1.959, 5.884, 25.676], [0.0, 5.887, 27.013], [-0.0, 3.918, 28.326], [1.959, 3.917, 29.653], [1.961, 5.84, 31.029], [-0.0, 5.773, 32.353], [3.92, -0.011, 17.625], [5.88, -0.001, 18.97], [5.875, 1.95, 20.326], [3.919, 1.954, 21.665], [3.919, -0.004, 22.998], [5.877, -0.001, 24.333], [5.876, 1.951, 25.676], [3.918, 1.948, 27.014], [3.918, -0.0, 28.378], [5.877, -0.001, 29.727], [5.877, 1.995, 31.029], [3.918, 2.053, 32.352], [3.92, 3.924, 17.68], [5.882, 3.914, 19.002], [5.885, 5.881, 20.322], [3.919, 5.878, 21.655], [3.919, 3.918, 22.999], [5.877, 3.917, 24.342], [5.877, 5.884, 25.676], [3.918, 5.887, 27.014], [3.918, 3.918, 28.326], [5.877, 3.918, 29.652], [5.874, 5.84, 31.03], [3.917, 5.783, 32.361]]}, "run_times": ["r²SCAN+rVV10 relaxation of a strained layer in VASP, 2 runs (4 to 32 atoms): 91 to 1,636 s each on 16 vCPUs (AMD EPYC).", "r²SCAN and HSE06 levels of a strained layer in VASP, 2 runs (4 to 32 atoms): 33 to 1,021 s each on 16 vCPUs (AMD EPYC).", "r²SCAN levels of a strained layer, without and with spin–orbit coupling, in VASP, 2 runs (4 to 32 atoms): 32 to 691 s each on 16 vCPUs (AMD EPYC).", "r²SCAN relaxation of the superlattice in VASP (96 atoms): 1,260 s on 60 vCPUs (AMD EPYC)."]}